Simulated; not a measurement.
{"series": "Hf adatoms at steps of Hf", "what_changes": "the step", "about": "These values are gathered from the members' own records, and the series may have further members that aren't given here. A pair of members is compared in the methods that have both. The methods disagree on it if two put it in opposite orders, each by more than any stated margin, and it's otherwise too close to tell if one is within that margin. Signs are counted likewise. A percentage is null where the mean size is within the margin. Agreement between methods doesn't show that they're right.", "quantities": [{"quantity": "barrier for hopping along the step's foot, in eV", "methods_and_checks": ["Plane-wave PAW in the DFT code. Sites and paths were searched on a learned potential that was corrected to each member's first method, and were converged in every semilocal one, while any hybrid's values are single points. The steps lie only four to six rows apart, and wider terraces weren't tried. That, the slab's thinness and its k-mesh can each move a small value by a large part of itself. A barrier for hopping is the highest saddle on the lowest route that was found from the adatom's lowest site to a copy of it, less that site's energy. Against 5 measured barriers along steps, r²SCAN+rVV10's median error is 35% (0.27 eV), and against 10 measured Ehrlich–Schwoebel barriers it is 0.15 eV (120% of their mean size), with 0.68 eV the worst. PBEsol's are 39% and 136%, and RPBE's 30% and 98%. Always guessing the median measured value would err by 18% and 0.05 eV (44%), so both miss our marks. It was noticed afterwards that one measured descent probably counts from a trap at the step's brink. Counted so, r²SCAN+rVV10's median error falls to 0.10 eV (85%), which still misses. Real steps have kinks, at which descent can be easier."], "members": [{"member": "a B step (with a triangular microfacet) of Hf(0001)", "note": "Its own record lists a doubt.", "PBEsol": 0.064, "r²SCAN+rVV10": 0.1, "RPBE": 0.047}, {"member": "an A step (with a square microfacet) of Hf(0001)", "note": "Its own record lists a doubt.", "PBEsol": 0.689, "r²SCAN+rVV10": 0.697, "RPBE": 0.695}], "agreement": {"margin": 0.02, "all methods": {"on_each_member's_sign": {"agree": 2, "disagree": 0}, "on_each_pair's_order": {"agree": 1, "disagree": 0}}, "r²SCAN+rVV10 against PBEsol": {"on_each_member's_sign": {"agree": 2, "disagree": 0}, "on_each_pair's_order": {"agree": 1, "disagree": 0}, "mean_difference": 0.022, "mean_absolute_difference_as_percent_of_the_mean_size": 5.8, "mean_absolute_difference_in_changes_between_members_as_percent_of_their_mean_size": 4.5}, "RPBE against PBEsol": {"on_each_member's_sign": {"agree": 2, "disagree": 0}, "on_each_pair's_order": {"agree": 1, "disagree": 0}, "mean_difference": -0.0055, "mean_absolute_difference_as_percent_of_the_mean_size": 3.1, "mean_absolute_difference_in_changes_between_members_as_percent_of_their_mean_size": 3.7}}}, {"quantity": "Ehrlich–Schwoebel barrier, by a hop, in eV", "methods_and_checks": ["Plane-wave PAW in the DFT code. Sites and paths were searched on a learned potential that was corrected to each member's first method, and were converged in every semilocal one, while any hybrid's values are single points. The steps lie only four to six rows apart, and wider terraces weren't tried. That, the slab's thinness and its k-mesh can each move a small value by a large part of itself. An Ehrlich–Schwoebel barrier is the descent's saddle less that of the terrace's hop. Against 5 measured barriers along steps, r²SCAN+rVV10's median error is 35% (0.27 eV), and against 10 measured Ehrlich–Schwoebel barriers it is 0.15 eV (120% of their mean size), with 0.68 eV the worst. PBEsol's are 39% and 136%, and RPBE's 30% and 98%. Always guessing the median measured value would err by 18% and 0.05 eV (44%), so both miss our marks. It was noticed afterwards that one measured descent probably counts from a trap at the step's brink. Counted so, r²SCAN+rVV10's median error falls to 0.10 eV (85%), which still misses. Real steps have kinks, at which descent can be easier."], "members": [{"member": "a B step (with a triangular microfacet) of Hf(0001)", "note": "Its own record lists a doubt.", "PBEsol": 1.513, "r²SCAN+rVV10": 1.429, "RPBE": 1.356}, {"member": "an A step (with a square microfacet) of Hf(0001)", "note": "Its own record lists a doubt.", "PBEsol": 1.685, "r²SCAN+rVV10": 1.614, "RPBE": 1.533}], "agreement": {"margin": 0.02, "all methods": {"on_each_member's_sign": {"agree": 2, "disagree": 0}, "on_each_pair's_order": {"agree": 1, "disagree": 0}}, "r²SCAN+rVV10 against PBEsol": {"on_each_member's_sign": {"agree": 2, "disagree": 0}, "on_each_pair's_order": {"agree": 1, "disagree": 0}, "mean_difference": -0.0775, "mean_absolute_difference_as_percent_of_the_mean_size": 4.8, "mean_absolute_difference_in_changes_between_members_as_percent_of_their_mean_size": 7.6}, "RPBE against PBEsol": {"on_each_member's_sign": {"agree": 2, "disagree": 0}, "on_each_pair's_order": {"agree": 1, "disagree": 0}, "mean_difference": -0.154, "mean_absolute_difference_as_percent_of_the_mean_size": 9.7, "mean_absolute_difference_in_changes_between_members_as_percent_of_their_mean_size": 2.9}}}, {"quantity": "Ehrlich–Schwoebel barrier, by exchange, in eV", "methods_and_checks": ["Plane-wave PAW in the DFT code. Sites and paths were searched on a learned potential that was corrected to each member's first method, and were converged in every semilocal one, while any hybrid's values are single points. The steps lie only four to six rows apart, and wider terraces weren't tried. That, the slab's thinness and its k-mesh can each move a small value by a large part of itself. An Ehrlich–Schwoebel barrier is the descent's saddle less that of the terrace's hop. Against 5 measured barriers along steps, r²SCAN+rVV10's median error is 35% (0.27 eV), and against 10 measured Ehrlich–Schwoebel barriers it is 0.15 eV (120% of their mean size), with 0.68 eV the worst. PBEsol's are 39% and 136%, and RPBE's 30% and 98%. Always guessing the median measured value would err by 18% and 0.05 eV (44%), so both miss our marks. It was noticed afterwards that one measured descent probably counts from a trap at the step's brink. Counted so, r²SCAN+rVV10's median error falls to 0.10 eV (85%), which still misses. Real steps have kinks, at which descent can be easier."], "members": [{"member": "a B step (with a triangular microfacet) of Hf(0001)", "note": "Its own record lists a doubt.", "r²SCAN+rVV10": 0.258, "RPBE": 0.212}, {"member": "an A step (with a square microfacet) of Hf(0001)", "note": "Its own record lists a doubt.", "r²SCAN+rVV10": 0.542, "RPBE": 0.626}]}, {"quantity": "energy at the step's foot, from the terrace, in eV", "methods_and_checks": ["Plane-wave PAW in the DFT code. Sites and paths were searched on a learned potential that was corrected to each member's first method, and were converged in every semilocal one, while any hybrid's values are single points. The steps lie only four to six rows apart, and wider terraces weren't tried. That, the slab's thinness and its k-mesh can each move a small value by a large part of itself. It is negative where the step's foot binds the adatom more strongly than the terrace does. It wasn't checked against measurements."], "members": [{"member": "a B step (with a triangular microfacet) of Hf(0001)", "note": "Its own record lists a doubt.", "r²SCAN+rVV10": -1.141}, {"member": "an A step (with a square microfacet) of Hf(0001)", "note": "Its own record lists a doubt.", "RPBE": -0.994}]}, {"quantity": "adsorption energy at the step's foot, in eV", "methods_and_checks": ["Plane-wave PAW in the DFT code. Sites and paths were searched on a learned potential that was corrected to each member's first method, and were converged in every semilocal one, while any hybrid's values are single points. The steps lie only four to six rows apart, and wider terraces weren't tried. That, the slab's thinness and its k-mesh can each move a small value by a large part of itself. An adsorption energy is from the clean slab and the free atom, and is negative where the atom binds. Against 26 measured adsorption energies of metal atoms, nearly all on metals, r²SCAN+rVV10's median error is 26% (0.53 eV; always guessing the measured median gives 15%), and it binds too strongly in 21. That misses our mark of 10%."], "members": [{"member": "a B step (with a triangular microfacet) of Hf(0001)", "note": "Its own record lists a doubt.", "PBEsol": -6.596, "r²SCAN+rVV10": -6.203, "RPBE": -5.425}, {"member": "an A step (with a square microfacet) of Hf(0001)", "note": "Its own record lists a doubt.", "PBEsol": -6.525, "r²SCAN+rVV10": -6.103, "RPBE": -5.381}], "agreement": {"margin": 0.02, "all methods": {"on_each_member's_sign": {"agree": 2, "disagree": 0}, "on_each_pair's_order": {"agree": 1, "disagree": 0}}, "r²SCAN+rVV10 against PBEsol": {"on_each_member's_sign": {"agree": 2, "disagree": 0}, "on_each_pair's_order": {"agree": 1, "disagree": 0}, "mean_difference": 0.408, "mean_absolute_difference_as_percent_of_the_mean_size": 6.2, "mean_absolute_difference_in_changes_between_members_as_percent_of_their_mean_size": 40.8}, "RPBE against PBEsol": {"on_each_member's_sign": {"agree": 2, "disagree": 0}, "on_each_pair's_order": {"agree": 1, "disagree": 0}, "mean_difference": 1.16, "mean_absolute_difference_as_percent_of_the_mean_size": 17.6, "mean_absolute_difference_in_changes_between_members_as_percent_of_their_mean_size": 38.0}}}]}